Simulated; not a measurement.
{"material": "Cmcm TiSi₂(010) on P6₄22 TaSi₂(10-11)", "family": "joints between two conductors", "design": {"substrate": "TaSi2", "film": "TiSi2 Cmcm", "fit": 1}, "method": "One abrupt interface between two stoichiometric slabs in vacuum, at 0 K, with the film strained to the substrate. Indices are on the axes of each space group's standard setting. Each crystal was relaxed beforehand in r²SCAN+rVV10 in VASP. The learned potential PET-MAD ranked its faces and endings, and with D3 chose the arrangement, and but for magnetic metals and some other magnets set the film's thinning and inner displacements and each slab's far face, which DFT holds as they are. r²SCAN+rVV10 in our DFT code (PAW, 480 eV, dipole correction) relaxed up to 6 Å on each side of the interface, and the same atoms of each slab alone, for up to three pairs of endings. The values are those of the pair with the highest work of separation less the cost of its two cuts, which is the potential's less what the bare slabs gain in DFT.", "check_against_measurements": {"summary": "The works were compared with published values for 30 pairs. The 6 pairs of solid elements, whose values rest on estimated surface energies, were 0.27 J/m² off (root mean square), but the 24 of a metal on a carbide, nitride or boride, mostly measured as liquid drops and then raised by 28% (the median by which the solid metals' calculated surface energies exceed their liquids' measured surface tensions), were 1.3 J/m² too high on average, and their differences hardly beat predicting none (1.15 against 1.26 J/m²). The work functions of 41 faces, nearly all of elements, were 0.31 eV off, and 0.11 eV too low on average. Works between other compounds, and the distance, are unchecked. About a fifth of the library was added after this comparison: most of its magnets, ordered alloys and semimetals, every crystal of over 24 atoms, and those with Pr, Nd or a noble gas.", "properties": {"work of separation": {"bar": "missed, with an error in a change of 1.18 J/m², against a bar of 0.45 and 1.44 for predicting no change", "least_change_taken_as_resolved": "1.45 J/m²"}, "contact potential": {"bar": "missed, with an error in a change of 0.41 eV, against a bar of 0.30 and 0.82 for predicting no change", "least_change_taken_as_resolved": "0.45 eV"}}}, "warnings": ["Nothing tests how far the two crystals would react in time, or whether this interface could be grown. Other faces, endings or oxygen contents can give very different values."], "substrate": {"formula": "TaSi2", "space_group": "P6_422", "lattice_lengths_A": [4.767, 4.767, 6.553], "face": "(10-11)", "cells_in_the_ending": 1, "outer_planes_before_relaxing": "Si, TaSi at 0.5 Å, Ta at 1.1 Å, TaSi at 1.7 Å", "on_the_relaxed_bare_face": "each element's outermost atom lies at a depth of 0.0 Å for Si and 0.6 Å for Ta", "bare_work_function_eV": 4.63}, "film": {"formula": "TiSi2", "space_group": "Cmcm", "lattice_lengths_A": [3.522, 13.501, 3.563], "face": "(010)", "cells_in_the_ending": 1, "outer_planes_before_relaxing": "Si, Ti at 0.6 Å, Si₂ at 2.6 Å", "on_the_relaxed_bare_face": "each element's outermost atom lies at a depth of 0.0 Å for Si and 0.5 Å for Ti", "note": "The lattice lengths are the unstrained crystal's, and the bare levels the strained film's.", "bare_work_function_eV": 4.25}, "fit": "3 cells of TiSi₂(010) on 1 of TaSi₂(10-11), with [10-1] along [1-210], in 36.9 Å² and 72 atoms; the film is strained by +3.1% and −4.9% in the plane and +0.6% along its normal", "values": {"work_of_separation_J_per_m2": 3.33, "shortest_distance_across_A": 2.36, "contact_potential_eV": -0.38}, "standard_errors": {"work_of_separation_J_per_m2": 0.02, "contact_potential_eV": 0.12, "shortest_distance_across_A": 0.04}, "definitions": {"work_of_separation_J_per_m2": "The energy to part the interface into two relaxed slabs, with the film still strained.", "shortest_distance_across_A": "The shortest distance between an atom of the substrate and one of the film.", "contact_potential_eV": "The film's work function less the substrate's, on the bare faces that join.", "standard_errors": "Rough allowances for tied endings, a field in a slab, charge in r²SCAN's bands or a semimetal's gap on the k-mesh. They aren't statistical, and leave out the method's own error."}, "search": ["the learned potential PET-MAD, with D3's dispersion, relaxed 120 placings of 9 pairs of endings, and has a work of separation of 3.83 J/m² for this one", "TaSi₂ ends, before relaxing and in one cell of its face, in Si, TaSi at 0.5 Å, Ta at 1.1 Å, TaSi at 1.7 Å", "TiSi₂ ends, before relaxing and in one cell of its face, in Si, Ti at 0.6 Å, Si₂ at 2.6 Å"], "other_endings": ["in the same DFT with TiSi₂ ending in Ti, Si at 0.6 Å, Si at 2.2 Å, Ti at 2.8 Å, which ranks 0.08 J/m² behind: contact potential −0.61 eV and work of separation 3.29 J/m², with a bare work function of 4.02 eV for TiSi₂ and Si–Si nearest across (its joined cell's furthest atom, of Si, moved 1.28 Å; less sure, for a rearranged joined cell)", "in the same DFT with TaSi₂ ending in Si, Si at 0.7 Å, TaSi at 1.2 Å, Ta at 1.8 Å (the cut goes through a plane of Si₂, and leaves it partly filled, with Si) and TiSi₂ ending in Ti, Si at 0.6 Å, Si at 2.2 Å, Ti at 2.8 Å, which ranks 0.19 J/m² behind: contact potential −0.67 eV and work of separation 3.02 J/m², with a bare work function of 4.70 eV for TaSi₂, a bare work function of 4.02 eV for TiSi₂ and Si–Si nearest across (its joined cell's furthest atom, of Si, moved 1.22 Å; less sure, for a rearranged joined cell)", "another pair of endings ties with the first, in this ranking or in the potential's alone, so its values could have come first"], "bonding": "shortest distance across 2.36 Å (Si–Si, the film's atom first); contacts within 1.17 times their covalent radii and 0.7 Å of both atoms' shortest: Si–Si 10.8 per nm² at 2.36–2.56 Å, Si–Ta 16.3 per nm² at 2.53–3.04 Å, Ti–Si 10.8 per nm² at 2.55–2.94 Å, Ti–Ta 5.4 per nm² at 3.11–3.20 Å", "structure": {"cell_A": [[4.767, 0.0, 0.0], [-2.384, 7.745, 0.0], [0.0, 0.0, 40.32]], "symbols": "Si Si Si Si Ta Ta Ta Si Si Si Si Si Si Ta Ta Ta Si Si Si Si Si Si Ta Ta Ta Si Si Si Si Si Si Ta Ta Ta Si Si Si Ti Si Si Ti Si Si Ti Si Si Ti Si Si Ti Si Si Ti Si Si Ti Si Si Ti Si Si Ti Si Si Ti Si Si Ti Si Si Ti Si", "substrate_atoms": 36, "positions_from_the_learned_potential_A": [[1.22, 3.47, 6.96], [1.17, 1.0, 6.95], [2.37, 6.36, 7.52], [3.62, 1.49, 7.97], [-1.18, 4.09, 8.06], [-0.03, 7.06, 8.63], [1.18, 2.25, 9.31], [1.22, 4.84, 9.2], [2.35, 7.74, 9.69], [-1.27, 5.54, 10.33], [3.51, 2.98, 10.38], [2.39, 0.77, 11.0], [1.25, 3.7, 11.52], [1.19, 6.3, 11.54], [0.0, 1.5, 12.1], [-1.19, 4.44, 12.68], [-1.13, 7.04, 12.71], [2.38, 2.19, 13.21], [1.13, 7.74, 13.82], [1.13, 5.19, 13.88], [0.0, 3.0, 14.49], [-1.14, 5.89, 14.96], [1.19, 0.74, 14.97], [2.38, 3.68, 15.58], [1.18, 6.63, 16.15], [3.63, 1.49, 16.18], [-0.01, 4.36, 16.69], [1.15, 2.19, 17.26], [-1.27, 7.36, 17.29], [2.39, 5.15, 17.9], [3.63, 0.36, 18.45], [3.6, 2.92, 18.56], [-0.02, 5.86, 19.01], [1.26, 1.02, 19.49], [1.32, 3.69, 19.64], [2.31, 6.59, 20.02], [1.64, 1.28, 33.37], [-0.75, 6.44, 32.74], [-1.93, 7.74, 30.78], [0.45, 7.74, 30.77], [1.64, 1.28, 28.77], [-0.74, 6.45, 28.19], [2.83, 2.57, 26.6], [0.45, 7.72, 26.02], [1.58, 1.28, 24.07], [-0.69, 6.44, 23.95], [0.36, 0.1, 22.18], [0.35, 7.6, 21.24], [1.64, 6.44, 33.37], [1.64, 3.86, 32.74], [0.45, 5.16, 30.78], [2.84, 5.15, 30.77], [1.64, 6.44, 28.77], [1.64, 3.86, 28.19], [-1.93, 7.74, 26.6], [2.85, 5.14, 26.0], [1.69, 6.44, 24.06], [1.67, 3.84, 24.02], [0.82, 5.16, 21.96], [-1.39, 4.65, 20.87], [-0.75, 3.86, 33.37], [4.02, 1.28, 32.74], [2.84, 2.58, 30.78], [0.45, 2.57, 30.77], [-0.74, 3.86, 28.77], [4.03, 1.28, 28.19], [0.45, 5.15, 26.6], [0.44, 2.6, 26.01], [-0.72, 3.9, 23.97], [3.96, 1.33, 24.05], [2.6, 2.47, 21.98], [0.12, 2.49, 21.26]], "relaxed_positions_A": [[1.22, 3.47, 6.96], [1.17, 1.0, 6.95], [2.37, 6.36, 7.52], [3.62, 1.49, 7.97], [-1.18, 4.09, 8.06], [-0.03, 7.06, 8.63], [1.18, 2.25, 9.31], [1.22, 4.84, 9.2], [2.35, 7.74, 9.69], [-1.27, 5.54, 10.33], [3.51, 2.98, 10.38], [2.39, 0.77, 11.0], [1.25, 3.7, 11.52], [1.19, 6.3, 11.54], [0.0, 1.5, 12.1], [-1.19, 4.44, 12.68], [-1.13, 7.04, 12.71], [2.38, 2.19, 13.21], [1.13, 7.74, 13.82], [1.13, 5.19, 13.88], [0.0, 3.0, 14.49], [-1.14, 5.89, 14.98], [1.2, 0.75, 15.01], [2.38, 3.69, 15.6], [1.19, 6.63, 16.18], [3.64, 1.5, 16.22], [-0.01, 4.38, 16.74], [1.13, 2.19, 17.29], [-1.24, 7.36, 17.34], [2.39, 5.16, 17.95], [3.66, 0.37, 18.47], [3.59, 2.93, 18.63], [-0.02, 5.89, 19.1], [1.3, 1.05, 19.54], [1.35, 3.73, 19.79], [2.3, 6.63, 20.11], [1.63, 1.24, 33.55], [-0.76, 6.4, 32.92], [-1.94, 7.7, 30.96], [0.44, 7.7, 30.95], [1.63, 1.24, 28.95], [-0.75, 6.41, 28.37], [2.82, 2.54, 26.78], [0.44, 7.69, 26.22], [1.59, 1.25, 24.22], [-0.72, 6.4, 24.14], [0.38, 0.03, 22.33], [0.38, 7.61, 21.31], [1.63, 6.4, 33.55], [1.63, 3.82, 32.92], [0.44, 5.12, 30.96], [2.82, 5.12, 30.95], [1.63, 6.41, 28.95], [1.63, 3.83, 28.37], [-1.95, 7.7, 26.78], [2.83, 5.1, 26.2], [1.67, 6.42, 24.22], [1.64, 3.82, 24.18], [0.77, 5.17, 22.12], [-1.44, 4.73, 21.06], [-0.76, 3.82, 33.55], [4.01, 1.24, 32.92], [2.82, 2.54, 30.96], [0.44, 2.53, 30.95], [-0.75, 3.82, 28.95], [4.01, 1.24, 28.37], [0.44, 5.12, 26.78], [0.43, 2.55, 26.2], [-0.74, 3.84, 24.13], [3.96, 1.27, 24.19], [2.58, 2.48, 22.14], [0.06, 2.42, 21.27]], "largest_force_eV_per_A": 0.017}, "run_times": ["structure search with the learned potential PET-MAD and D3 (72 atoms): 432 s on 16 vCPUs (AMD EPYC).", "r²SCAN+rVV10 relaxation of a slab in our DFT code, 7 runs (36 to 72 atoms): 33 to 272 s each on 16 vCPUs (AMD EPYC, Intel Xeon).", "r²SCAN+rVV10 single point of a slab in our DFT code, 7 runs (36 to 72 atoms): 21 to 136 s each on 16 vCPUs (AMD EPYC, Intel Xeon)."]}